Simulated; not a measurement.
{"film": "amorphous Sc₂O₃", "guest": "Co", "method": "Plane-wave PAW DFT in our DFT code, at Γ, in fixed periodic cells with one added atom of the guest. Many starts were proposed by a learned potential, and r²SCAN found every structure here, with a cutoff of 330 eV, coarse grids and a held total spin. Energies are single points at those structures, with a free spin and the program's search for lower electronic states, in r²SCAN, r²SCAN+rVV10 and PBEsol at 570 eV, and in HSE06 and DD-PBE0 at 510 eV. (The cutoffs are smooth, and the program's warnings quote their upper ends, 10% higher.) Another method may prefer another site, spin or path than r²SCAN's. DD-PBE0 is PBE0 with 1/ε∞ of exact exchange, here 0.23. A full shell with a wide gap was tested for a magnetic state only in r²SCAN. There is no spin–orbit coupling, and no thermal or zero-point term. A cell's highest filled and lowest empty Kohn–Sham levels are given where they lie at the guest, shifted for its images, which can put them outside the gap.", "cells": "The film is modelled by 6 periodic cells, with no surface, which were chosen from 11 for a low energy and a wide gap. First the learned potential PET-MAD-S 1.6 quenched them from the melt at a median rate of about 300 K/ps, with springs to keep hot anions from pairing. r²SCAN, in an earlier build of our DFT code, then aged each by keeping whichever of over 100 local disturbances lowered it, and r²SCAN+rVV10 relaxed it to zero stress. This record uses 2 of them.", "check_against_measurements": "We found no measured energy of solution or charge level to check these against. Ten ions' bonds in silica, two silicate glasses and As₂Se₃ were a mean of 3.7% from those in X-ray absorption, and mostly too long, which missed our mark of 3%. The measured ions have compensating charges nearby, which these lack, and six are in a glass of another composition.", "known_errors": "Cells scatter by a median 0.14 eV, and in 10 trials another seed's first search moved the stablest energy by a mean of 0.15 eV (each about 6% of a typical one), and at worst by 0.65 eV. In cells four times as large, 9 energies at charge +1 moved by a mean of 0.02 eV (about 1%), 16 at +2 by 0.10 eV (2%), and 10 at higher charges by 0.25 eV (5%), and at worst by 0.53 eV. About a tenth of charged sites have a potential that is centred away from the guest, and can be further off. VASP's r²SCAN, at the same structures, differed from 21 energies of solution by a mean of 0.04 eV (1.5%). A search twice as hard found a site over 0.1 eV lower for 16 of 81 charges, and ended that much higher for 3. Real films have rarer and deeper sites, and other defects, than a few small cells do, and their density may differ.", "film_alone": {"atoms_in_a_cell": {"O": 63, "Sc": 42}, "density_g_per_cm3": 3.88, "r²SCAN_permittivity_at_Γ_as_a_median_of_three_cells": {"static": 20.17, "optical": 4.29}, "gap_at_Γ_eV": {"r²SCAN": 4.35, "r²SCAN+rVV10": 4.34, "PBEsol": 3.83, "HSE06": 5.58, "DD-PBE0": 6.14}}, "definitions": "An energy of solution is that of moving one atom from its own crystal (ferromagnetic hcp Co, relaxed in each semilocal method on a dense mesh), or from the vacuum, to the lowest site found in a cell. Any electrons go to or from the middle of that method's gap. A real contact sets another Fermi level, and each eV higher adds the charge × 1 eV, so a negative energy needn't mean that the metal dissolves. A charge is the whole cell's, and needn't be the guest's oxidation state. Its images are corrected by Kumagai and Oba's scheme. Charges from −1 to +3 were tried. A learned potential relaxed over 100 starts in a cell, in its voids and its bonds, and at each charge r²SCAN relaxed the lowest few and some others. In cell 2 r²SCAN also started from low sites found there for Ir, Rh and Ru. The guest replaces no atom, so a slow reaction with the film could end lower. A charge has values only if r²SCAN leaves no loose electron, hole or spin in the film in at least half of the cells, though the film's own bonds may take up or give a pair of electrons. A level under 0 or over the gap lies in a band. Two of the film's atoms count as bonded up to 0.33 Å over their covalent radii's sum, unless both are Si, Ge, B or P and they share two or more N, O or C neighbours. A bond is listed as broken or made only if their distance also changes by over 0.5 Å, and a metal's contacts with metals, Si or Ge aren't listed.", "stablest_charge_at_mid-gap": {"r²SCAN": "+2", "r²SCAN+rVV10": "+2", "PBEsol": "+1", "HSE06": "+2", "DD-PBE0": "+2"}, "its_mean_energy_of_solution_eV": {"from_its_crystal": {"r²SCAN": 0.81, "r²SCAN+rVV10": 0.73, "PBEsol": 1.53}, "from_the_free_atom": {"r²SCAN": -3.81, "r²SCAN+rVV10": -4.16, "PBEsol": -4.29, "HSE06": -3.45, "DD-PBE0": -3.47}}, "references'_moments_μB": {"the_free_atom": 3.0, "an_atom_of_its_crystal": {"r²SCAN": 1.8, "r²SCAN+rVV10": 1.7, "PBEsol": 1.6}}, "mean_charge_levels_over_the_valence_edge_eV": {"r²SCAN": {"+3/+2": 1.34, "+2/+1": 2.4, "+1/0": 3.34, "0/−1": 3.86}, "r²SCAN+rVV10": {"+3/+2": 1.33, "+2/+1": 2.39, "+1/0": 3.33, "0/−1": 3.86}, "PBEsol": {"+3/+2": 1.6, "+2/+1": 1.79, "+1/0": 2.57, "0/−1": 3.08}, "HSE06": {"+3/+2": 1.64, "+2/+1": 3.47, "+1/0": 4.31, "0/−1": 5.07}, "DD-PBE0": {"+3/+2": 1.96, "+2/+1": 3.69, "+1/0": 4.55, "0/−1": 5.28}}, "methods_agree_on": {"the_stablest_charge": false, "the_sign_from_its_crystal": true, "the_sign_from_the_free_atom": true}, "by_charge": {"−1": {"mean_from_its_crystal_eV": {"r²SCAN": 3.89, "r²SCAN+rVV10": 3.8, "PBEsol": 3.35}, "mean_from_the_free_atom_eV": {"r²SCAN": -0.74, "r²SCAN+rVV10": -1.09, "PBEsol": -2.47, "HSE06": 1.03, "DD-PBE0": 0.84}, "r²SCAN_lowest_sites": {"cell 1": {"from_its_crystal_eV": 4.1, "charge_correction_in_that_eV": 0.09, "film's_bonds_changed": {"broken": {"Sc–O": 10}, "made": {"Sc–O": 7}}, "neighbours_Å": "O 1.92, O 1.92, Sc 2.29, O 2.30", "guest's_Bader_charge_e": -0.03, "cell's_moment_μB": 0, "highest_filled_level": {"over_the_film's_valence_edge_eV": 3.14, "share_on_the_guest": 0.8}, "atoms_within_3.6_Å_of_the_guest_xyz": "O -1.19 0.27 1.49; O 1.13 -0.94 -1.23; Sc -1.51 1.39 -1.02; O 1.92 1.26 0.00; Sc -2.39 -1.12 0.65; Sc -0.57 -1.23 -2.40; O 1.06 -1.55 2.06; Sc 1.61 -2.30 0.23; Sc 0.24 0.46 2.88; O -0.73 2.82 0.66; Sc 0.97 2.97 -0.48; O -2.08 -2.03 -1.25; O 0.02 2.33 -2.21; Sc 3.00 0.04 -1.30; O -0.10 -3.33 0.32; O -3.28 0.53 -0.41; O -2.05 0.19 -2.85"}, "cell 2": {"from_its_crystal_eV": 3.68, "charge_correction_in_that_eV": 0.06, "film's_bonds_changed": "none", "neighbours_Å": "O 1.85, O 1.88, Sc 2.36", "guest's_Bader_charge_e": -0.12, "cell's_moment_μB": 0, "highest_filled_level": {"over_the_film's_valence_edge_eV": 3.25, "share_on_the_guest": 0.8}, "atoms_within_3.6_Å_of_the_guest_xyz": "O 0.26 0.04 -1.83; O -0.40 0.03 1.83; Sc -1.78 -1.27 0.91; O 2.36 -0.03 0.96; Sc -1.63 0.96 -1.83; Sc -0.47 -1.92 -1.80; Sc 1.20 1.31 2.01; O 0.13 2.62 0.88; Sc 2.30 -1.91 0.47; O -3.01 -0.37 -0.57; O 1.07 -2.89 -0.94; Sc 1.41 1.57 -2.58; O -2.50 2.33 -0.56; O -1.58 -3.17 -0.10"}}}, "0": {"mean_from_its_crystal_eV": {"r²SCAN": 2.2, "r²SCAN+rVV10": 2.11, "PBEsol": 2.19}, "mean_from_the_free_atom_eV": {"r²SCAN": -2.42, "r²SCAN+rVV10": -2.78, "PBEsol": -3.63, "HSE06": -1.25, "DD-PBE0": -1.37}, "r²SCAN_lowest_sites": {"cell 1": {"from_its_crystal_eV": 2.34, "film's_bonds_changed": {"broken": {"Sc–O": 10}, "made": {"Sc–O": 7}}, "neighbours_Å": "O 1.94, O 2.00, O 2.05, Sc 2.48", "guest's_Bader_charge_e": 0.35, "cell's_moment_μB": 1.0, "guest's_Hirshfeld_moment_μB": 1.34, "highest_filled_level": {"over_the_film's_valence_edge_eV": 2.69, "share_on_the_guest": 0.77}, "atoms_within_3.6_Å_of_the_guest_xyz": "O -1.33 -0.03 1.40; O 0.98 -1.17 -1.29; O 1.73 1.09 -0.18; Sc -1.74 1.28 -1.22; O 0.91 -1.75 1.96; O -0.93 2.58 0.54; Sc 0.02 0.25 2.88; Sc 1.48 -2.53 0.15; Sc -0.68 -1.42 -2.52; Sc 0.77 2.84 -0.62; Sc -2.66 -1.33 0.62; Sc 2.84 -0.18 -1.42; O -0.17 2.15 -2.34; O -2.15 -2.14 -1.27; O 1.44 1.59 2.70; O -3.42 0.36 -0.52; O -0.25 -3.50 0.23"}, "cell 2": {"from_its_crystal_eV": 2.06, "film's_bonds_changed": "none", "neighbours_Å": "O 1.80, O 1.85, O 2.41, Sc 2.50", "guest's_Bader_charge_e": 0.25, "cell's_moment_μB": 1.0, "guest's_Hirshfeld_moment_μB": 1.21, "highest_filled_level": {"over_the_film's_valence_edge_eV": 2.62, "share_on_the_guest": 0.77}, "lowest_empty_level": {"over_the_film's_valence_edge_eV": 4.29, "share_on_the_guest": 0.53}, "atoms_within_3.6_Å_of_the_guest_xyz": "O 0.11 0.06 -1.80; O -0.55 0.05 1.76; O 2.22 -0.04 0.94; Sc -1.92 -1.30 0.94; Sc 1.10 1.35 2.01; Sc -0.63 -1.93 -1.84; Sc -1.78 1.01 -1.90; O 0.03 2.65 0.89; Sc 2.27 -1.94 0.50; O 0.96 -2.79 -0.90; O -3.05 -0.36 -0.56; Sc 1.32 1.58 -2.58; O -2.59 2.32 -0.57; O 3.00 0.68 -1.76; O -1.66 -3.14 -0.13"}}}, "+1": {"mean_from_its_crystal_eV": {"r²SCAN+rVV10": 0.95, "PBEsol": 1.53}, "mean_from_the_free_atom_eV": {"r²SCAN": -3.59, "r²SCAN+rVV10": -3.94, "PBEsol": -4.29, "HSE06": -2.77, "DD-PBE0": -2.85}, "r²SCAN_lowest_sites": {"cell 1": {"charge_correction_in_that_eV": 0.09, "film's_bonds_changed": "none", "neighbours_Å": "O 2.06, O 2.08, O 2.09, O 2.13, O 2.19", "guest's_Bader_charge_e": 0.8, "cell's_moment_μB": 2.0, "guest's_Hirshfeld_moment_μB": 1.85, "highest_filled_level": {"over_the_film's_valence_edge_eV": 2.18, "share_on_the_guest": 0.82}, "atoms_within_3.6_Å_of_the_guest_xyz": "O -0.20 1.46 -1.44; O -0.97 -0.13 1.84; O -1.21 -0.93 -1.42; O 1.62 0.73 1.18; O 1.24 -1.74 0.50; Sc 1.28 2.38 -0.26; Sc 0.14 -2.56 -1.08; Sc 1.00 -1.01 2.41; Sc -2.26 0.87 -1.47; Sc 2.82 -0.69 -0.50; Sc -1.03 1.86 2.09; O 1.63 -1.44 -2.17; Sc 0.98 0.42 -2.94; O -2.56 1.78 0.35; O 2.56 1.21 -1.57; O 0.14 3.34 1.20"}, "cell 2": {"from_its_crystal_eV": 1.1, "charge_correction_in_that_eV": 0.12, "film's_bonds_changed": "none", "neighbours_Å": "O 1.79, O 1.88, O 2.08", "guest's_Bader_charge_e": 0.69, "cell's_moment_μB": 2.0, "guest's_Hirshfeld_moment_μB": 1.88, "highest_filled_level": {"over_the_film's_valence_edge_eV": 1.52, "share_on_the_guest": 0.73}, "lowest_empty_level": {"over_the_film's_valence_edge_eV": 3.61, "share_on_the_guest": 0.7}, "atoms_within_3.6_Å_of_the_guest_xyz": "O -0.21 0.08 -1.78; O -0.75 0.03 1.72; O 1.89 -0.03 0.87; Sc 0.88 1.40 2.03; Sc -2.14 -1.29 0.99; O -0.20 2.67 0.87; Sc -0.90 -1.93 -1.91; Sc 2.10 -1.96 0.50; O 0.73 -2.69 -0.90; Sc -2.05 1.08 -1.98; O -3.15 -0.34 -0.56; Sc 1.08 1.59 -2.62; O 2.75 0.67 -1.78"}}}, "+2": {"mean_from_its_crystal_eV": {"r²SCAN": 0.81, "r²SCAN+rVV10": 0.73, "PBEsol": 1.66}, "mean_from_the_free_atom_eV": {"r²SCAN": -3.81, "r²SCAN+rVV10": -4.16, "PBEsol": -4.16, "HSE06": -3.45, "DD-PBE0": -3.47}, "r²SCAN_lowest_sites": {"cell 1": {"from_its_crystal_eV": 0.64, "charge_correction_in_that_eV": 0.32, "film's_bonds_changed": {"broken": {"Sc–O": 4}, "made": {"Sc–O": 1}}, "neighbours_Å": "O 1.95, O 1.99, O 2.02, O 2.05, O 2.27", "guest's_Bader_charge_e": 1.25, "cell's_moment_μB": 3.0, "guest's_Hirshfeld_moment_μB": 2.55, "highest_filled_level": {"over_the_film's_valence_edge_eV": 0.69, "share_on_the_guest": 0.75}, "lowest_empty_level": {"over_the_film's_valence_edge_eV": 2.79, "share_on_the_guest": 0.79}, "atoms_within_3.6_Å_of_the_guest_xyz": "O -0.85 0.04 1.76; O -0.97 -0.86 -1.51; O 1.38 -1.44 0.33; O 0.04 1.50 -1.40; O 1.55 1.01 1.32; Sc 0.41 -2.52 -1.25; Sc 1.27 -0.94 2.37; Sc -2.12 0.92 -1.68; Sc 1.52 2.53 -0.33; Sc -0.38 1.95 2.24; O -2.44 1.83 0.05; Sc 1.20 0.51 -2.95; Sc 3.12 -0.66 -0.65; O 1.88 -1.37 -2.29; O 2.79 1.25 -1.56"}, "cell 2": {"charge_correction_in_that_eV": 0.43, "film's_bonds_changed": {"broken": {"Sc–O": 3}, "made": {"Sc–O": 3}}, "neighbours_Å": "O 1.87, O 1.94, O 1.96, O 2.06", "guest's_Bader_charge_e": 1.25, "cell's_moment_μB": 3.0, "guest's_Hirshfeld_moment_μB": 2.53, "highest_filled_level": {"over_the_film's_valence_edge_eV": 1.16, "share_on_the_guest": 0.78}, "lowest_empty_level": {"over_the_film's_valence_edge_eV": 3.12, "share_on_the_guest": 0.67}, "atoms_within_3.6_Å_of_the_guest_xyz": "O -0.37 1.78 0.45; O -0.38 -0.61 -1.80; O -0.89 -1.02 1.42; O 1.79 -0.79 0.65; Sc 0.93 -0.66 2.57; Sc 0.97 0.80 -2.89; Sc -2.18 0.36 -2.29; Sc -2.36 -2.16 0.67; Sc 1.08 3.12 0.14; Sc 1.99 -2.70 0.04; O 2.65 -0.11 -2.06; Sc 3.41 0.31 -0.28; O 2.75 2.04 0.54; O -2.95 1.60 -0.93; O -3.23 -1.09 -0.88; O -0.21 0.69 3.48; O 1.41 2.68 -1.90; Sc -2.07 2.91 0.38; Sc -0.97 -2.59 -2.29; Sc -2.03 0.09 2.97"}}}, "+3": {"mean_from_its_crystal_eV": {"r²SCAN": 1.65, "r²SCAN+rVV10": 1.56, "PBEsol": 1.98}, "mean_from_the_free_atom_eV": {"r²SCAN": -2.98, "r²SCAN+rVV10": -3.33, "PBEsol": -3.84, "HSE06": -2.31, "DD-PBE0": -2.36}, "r²SCAN_lowest_sites": {"cell 1": {"from_its_crystal_eV": 1.62, "charge_correction_in_that_eV": 0.76, "film's_bonds_changed": {"broken": {"Sc–O": 3}, "made": {"Sc–O": 1}}, "neighbours_Å": "O 1.82, O 1.87, O 1.88, O 1.93, O 2.04", "guest's_Bader_charge_e": 1.42, "cell's_moment_μB": 2.0, "guest's_Hirshfeld_moment_μB": 1.71, "highest_filled_level": {"over_the_film's_valence_edge_eV": 0.13, "share_on_the_guest": 0.69}, "lowest_empty_level": {"over_the_film's_valence_edge_eV": 1.58, "share_on_the_guest": 0.74}}, "cell 2": {"from_its_crystal_eV": 1.68, "charge_correction_in_that_eV": 0.68, "film's_bonds_changed": {"broken": {"Sc–O": 4}, "made": {"Sc–O": 6}}, "neighbours_Å": "O 1.73, O 1.78, O 1.86, O 1.91", "guest's_Bader_charge_e": 1.37, "cell's_moment_μB": 2.0, "guest's_Hirshfeld_moment_μB": 1.69, "highest_filled_level": {"over_the_film's_valence_edge_eV": 0.22, "share_on_the_guest": 0.61}, "lowest_empty_level": {"over_the_film's_valence_edge_eV": 1.67, "share_on_the_guest": 0.73}}}}}, "doubts": ["Some of these results are doubtful; see the notes after them."], "notes_on_the_results": {"doubts": ["At charge −1 in cell 1, the state in HSE06 and DD-PBE0 has opposite spins on different atoms, but the structure was found without spin."]}, "run_times": ["the guest's starting places, by geometry alone, 2 runs: 7 s each on 4 vCPUs (Intel Xeon).", "relaxations with a learned potential, and not DFT, 20 runs (106 atoms): 6 to 19 s each on one shared H100.", "relaxations at each charge, in r²SCAN at the searches' cutoff, in our DFT code, 2 runs (106 atoms): 252 to 319 s each on one H100.", "relaxations at each charge, in r²SCAN at the searches' cutoff, in our DFT code, 6 runs (106 atoms): 928 to 1,934 s each on 4 vCPUs (AMD EPYC, AMD EPYC 9755, Intel Xeon).", "single points in r²SCAN, then r²SCAN+rVV10, then PBEsol, with the search for lower states, in our DFT code, 12 runs (105 to 106 atoms): 90 to 766 s each on 8 vCPUs (AMD EPYC, AMD EPYC 9755, Intel Xeon Platinum 8259CL).", "single points in HSE06, then DD-PBE0, with the search for lower states, in our DFT code, 2 runs (105 atoms): 17 to 23 s each on one H200.", "relaxations of the film with the guest taken out, in r²SCAN at the searches' cutoff, in our DFT code, 2 runs (105 atoms): 341 to 401 s each on 4 vCPUs (AMD EPYC 9755).", "single points in r²SCAN, with the search for lower states, in our DFT code, 2 runs (105 atoms): 76 to 144 s each on 8 vCPUs (AMD EPYC 9755).", "single points in HSE06, then DD-PBE0, with the search for lower states, in our DFT code, 10 runs (106 atoms): 30 to 64 s each on one H100.", "the free atom in r²SCAN, in our DFT code (1 atoms): 367 s on 8 vCPUs (AMD EPYC).", "the free atom in r²SCAN+rVV10, in our DFT code (1 atoms): 169 s on 8 vCPUs (AMD EPYC).", "the free atom in PBEsol, in our DFT code (1 atoms): 37 s on 8 vCPUs (AMD EPYC).", "the free atom in HSE06, in our DFT code (1 atoms): 197 s on 8 vCPUs (AMD EPYC).", "the free atom in DD-PBE0, in our DFT code (1 atoms): 124 s on 8 vCPUs (AMD EPYC).", "the guest's own crystal, relaxed in r²SCAN, in our DFT code (2 atoms): 24 s on 8 vCPUs (AMD EPYC).", "the guest's own crystal, relaxed in r²SCAN+rVV10, in our DFT code (2 atoms): 17 s on 8 vCPUs (AMD EPYC).", "the guest's own crystal, relaxed in PBEsol, in our DFT code (2 atoms): 10 s on 8 vCPUs (AMD EPYC)."]}